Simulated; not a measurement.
{"formula": "Ni2MnGa", "space_group": "Fm-3m", "property": "optical response and colour of a metal", "method": {"name": "r²SCAN", "program": "dft", "known_error": "In our tests on 21 metals, its reflectance near 633 nm missed the measured one by 4 percentage points in the median, but by 19 to 28 in copper, TiN and AuAl₂, and in an earlier test by 38 in VN."}, "notes": ["The spectrum is that of independent particles, without local fields or spin–orbit coupling. The free electrons' damping isn't calculated, but taken as 0.1 eV. The transitions between bands are smeared by 0.1 eV, and their lifetimes, which would smooth peaks and dips, are left out.", "A reflectance is a flat surface's at normal incidence, and the colour is that of its mirror reflection in daylight. They and ε are means over polarisations. The film is free-standing and has that mean ε, and the sunlight is AM1.5G. The sphere is far smaller than the wavelength, and a value for a range is a mean over photon energy. The dip is the lowest clear local minimum from 390 to 750 nm, and its place is only rough.", "These are the figures of the magnetic order that is given, and can change much with that order. The plasma energy and colour can be far off if the moments are false.", "The lowest plasmon is taken as the first energy at which ε₁ rises through zero with an ε₂ under 2, or under 5 if that zero is sharp. The strongest peak of energy loss can lie far higher. Over 8 eV ε₁ often grazes zero, so the plasmon can be many eV wide, and another zero could have counted. Its energy hasn't been tested against measurement.", "The remaining notes are on the crystal's structure and ground state.", "A real form can lie above another if it is made at high pressure or temperature. DFT can also misrank two forms, as r²SCAN puts rutile above anatase, and hcp Co above bcc.", "r²SCAN can give a metal moments that are too large, or that the real one lacks, and can choose the wrong order."], "caution": "The crystal's structure or ground state is in some doubt; see the notes after the results.", "structure": {"cell": {"a": 5.769}, "sites": [["Ni", "8c", 0.25, 0.25, 0.25], ["Mn", "4a", 0, 0, 0], ["Ga", "4b", 0.5, 0.5, 0.5]], "relaxed_in": "r²SCAN", "starting_structure": "a calculated one from the Materials Project"}, "values": {"unscreened_plasma_energy_of_free_electrons_eV": 6.76, "lowest_plasmon_eV": 15.38, "interband_onset_eV": null, "reflectance_percent": {"450 nm": 39, "550 nm": 51, "633 nm": 43, "650 nm": 43}, "permittivity_at_633_nm": {"ε1": 2.7, "ε2": 13}, "dip_in_reflectance": {"wavelength_nm": 410, "reflectance_percent": 33}, "interband_ε2": {"0.5 eV": 7.1, "0.75 eV": 7.7, "1 eV": 11, "1.25 eV": 6.1, "1.5 eV": 7.7, "2 eV": 13, "3 eV": 8.0, "5 eV": 7.0}, "colour_CIELAB": {"L*": 75, "a*": -10, "b*": 9, "C*": 13}, "sunlight_absorbed_by_an_opaque_piece_percent": 41, "daylight_through_a_10_nm_film_percent": 29, "absorption_of_a_small_sphere_in_water_um2_per_um3": {"400 to 700 nm": 20, "700 to 1350 nm": 9.5}, "mean_interband_ε2_from_800_to_2500_nm": 7.8}, "ground_state": {"method": "r²SCAN", "program": "dft", "energy_above_hull_meV_per_atom": 11, "magnetic_order": "ferromagnetic"}, "notes_on_the_results": {"notes": ["The mean ε₁ first rises through zero at 1.73 eV, but with an ε₂ of 11 that is too damped to count as a plasmon. The lowest zero that is sharp, or has little loss, is the plasmon at 15.38 eV.", "Up to 8 eV, the mean ε₂ of the transitions between bands has local peaks of 11 at 1.0 eV, 16 at 2.2 eV, 16 at 3.8 eV and 6.9 at 6.0 eV. It is already over 1 at 0.3 eV, the lowest energy that is looked at, so no onset is given. A clear window, in which it stays under 1 just above the plasmon, is looked for only where the plasmon lies under 5 eV.", "Between 0.5 and 5 eV, a small sphere of it in water absorbs with its most prominent peak at 2.72 eV, where its cross-section for each volume is 30 μm² per μm³ and ε is −0.44 + 8.7i. By 5 eV that cross-section has risen further, to 74. The sphere's plasmon needs ε₁ near −3.5 and a small ε₂.", "The remaining notes are on the crystal's structure and ground state.", "The crystal lies 11 meV per atom above another structure of this formula, one from the Materials Project in space group I4/mmm."]}, "run_times": {"this_property": ["r²SCAN single point with independent-particle optics (4 atoms, 16×16×16 k-mesh, 32 empty bands, spin-polarised): 7.9 min on 4 vCPUs (Intel Xeon)."]}}